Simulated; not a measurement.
{"formula": "Li6CoF8", "space_group": "Fm-3m", "property": "band gap", "method": {"name": "HSE06, without phonons or spin–orbit coupling", "program": "dft", "known_error": "In our tests on 44 magnetic insulators of 3d metals, HSE06 missed the measured gap, mostly an edge of absorption, by 0.7 eV on average, and was usually too wide."}, "notes": ["Whether the gap is direct is judged in the zone of the magnetic cell, which is twice as large as the crystal's primitive cell and folds its bands.", "Excitations within a partly filled d shell can absorb light far below this gap.", "The remaining notes are on the crystal's structure and ground state.", "r²SCAN+U can choose the wrong magnetic order, or give one to a crystal that really has none."], "structure": {"cell": {"a": 8.166}, "sites": [["Li", "24d", 0, 0.25, 0.25], ["Co", "4a", 0, 0, 0], ["F", "8c", 0.25, 0.25, 0.25], ["F", "24e", 0.2445, 0, 0]], "relaxed_in": "r²SCAN+U (U = 2.3 eV on Co)", "starting_structure": "a guess, made by putting other elements into a known structure and scaling its cell"}, "values": {"band_gap_eV": 5.03, "gap_type": "indirect, but nearly direct", "least_direct_gap_eV": 5.04, "sizes_of_the_largest_moments_within_atomic_spheres_μB": {"Co": 2.61}}, "ground_state": {"method": "r²SCAN+U", "program": "dft", "energy_above_hull_meV_per_atom": 49, "band_gap_eV": 3.86, "magnetic_order": "antiferromagnetic"}, "run_times": {"this_property": ["HSE06 single point with band energies (30 atoms, 24 k-points, bands at 6 k-points, spin-polarised): 2.1 min on 16 vCPUs (Intel Xeon)."]}}